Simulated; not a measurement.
{"formula": "PdCrTaO6", "space_group": "P4_2nm", "property": "refractive index and optical absorption", "method": {"name": "r²SCAN+U by independent particles, moved to HSE06's gap, without excitons, local fields, phonons or spin–orbit coupling", "program": "dft", "known_error": "We have no test on magnets, and in our tests on 54 other crystals with direct gaps over 1.2 eV, it missed the refractive index measured below the gap by 3% on average."}, "notes": ["The onsets share the error of HSE06's gap. In our tests on 44 magnetic insulators of 3d metals, HSE06 missed the measured gap, mostly an edge of absorption, by 0.7 eV on average, and was usually too wide.", "The remaining notes are on the crystal's structure and ground state.", "In our tests on oxides, the gap in r²SCAN with a U missed measured ones by 0.5 eV on average, and was about as often too wide as too narrow.", "r²SCAN+U can choose the wrong magnetic order, or give one to a crystal that really has none."], "caution": "Some of these results are doubtful; see the notes after them.", "values": {"refractive_index_at_long_wavelengths": 2.64, "electronic_permittivity": 6.95, "refractive_index_at_589_nm": 2.95, "refractive_index_at_589_nm_by_polarisation": {"across c": 2.9, "along c": 3.04}, "birefringence_at_long_wavelengths": 0.149, "birefringence_at_589_nm": 0.15, "abbe_number": null, "onset_of_direct_absorption_at_1_per_μm_eV": 2.14, "onset_above_band_gap_eV": 0.27, "onset_of_direct_absorption_at_10_per_μm_eV": 2.84, "direct_absorption_at_589_nm_per_μm": 0.87, "efficiency_of_an_ideal_solar_cell_0.5_μm_thick_by_direct_absorption_percent": 16.4}, "structure": {"cell": {"a": 4.612, "c": 9.13}, "sites": [["Pd", "2a", 0, 0, 0], ["Cr", "2a", 0, 0, 0.3339], ["Ta", "2a", 0, 0, 0.6654], ["O", "4c", 0.1934, 0.1934, 0.1695], ["O", "4c", 0.1955, 0.1955, 0.5022], ["O", "4c", 0.1974, 0.1974, 0.8293]], "relaxed_in": "r²SCAN+U (U = 1 eV on Cr)", "starting_structure": "a calculated one from the Alexandria database"}, "ground_state": {"method": "r²SCAN+U", "program": "dft", "energy_above_hull_meV_per_atom": 15, "magnetic_order": "antiferromagnetic"}, "notes_on_the_results": {"notes": ["Every transition is moved up by 1.17 eV, which makes the least direct gap 1.98 eV, as in HSE06. The band gap in HSE06 is 1.87 eV, and without phonons nothing is absorbed between the two.", "The transition across r²SCAN+U's least direct gap is forbidden or nearly so: its Kane energy 2|p|²/m is under 0.01 eV. The first transition at that point whose mean Kane energy is 1 eV or more lies 1.51 eV higher.", "Some polarisation reaches 1 per μm at 2.06 eV, and at 2.25 eV all of them do, a spread of 0.19 eV. By axis, it is first reached at 2.09 eV across c and 2.24 eV along c.", "Up to 9 eV, the mean ε₂, smoothed by 0.1 eV, has peaks of 5.8 at 3.8 eV and 11 at 6.2 eV.", "Light of 589 nm lies above the direct gap, so the index there is the real part of a complex one, which we haven't tested and which can change fast with the wavelength. The mean index rises by 0.3943 from 656 to 486 nm, for an Abbe number of 4.9, which doesn't count, since the crystal absorbs at or near those wavelengths.", "Sunlight (AM1.5G) offers 17.7 mA/cm² above the band gap of 1.87 eV, of which a film 500 nm thick on a mirror, with no reflection at its front, absorbs 11.5 by direct transitions. With only the radiative loss of a perfect absorber with that gap, a film's efficiency would be 16.4%. That is as uncertain as the absorption near the edge.", "The shift exceeds the gap that it corrects, so the strength of the absorption near the edge is uncertain. Where that absorption is strong, the index is uncertain too, even at long wavelengths. In a magnet one shift for all transitions is crude, and those within an ion's own shell, which colour many such crystals, are missing.", "The order of its spins splits polarisations that the given structure makes alike, so the spread of the onsets is unsure, and the birefringence may owe something to that order."]}, "run_times": {"this_property": ["HSE06 single point with band energies (36 atoms, 45 k-points, bands at 11 k-points, spin-polarised): 2.3 min on 32 vCPUs (AMD EPYC).", "r²SCAN+U single point with independent-particle optics (36 atoms, 96 k-points, 314 bands, k·p interpolation between the k-points, spin-polarised): 4.9 min on 16 vCPUs (AMD EPYC).", "r²SCAN+U single point with independent-particle optics (36 atoms, 96 k-points, 1 k-point for the optics, 104 empty bands, spin-polarised): 1.7 min on 16 vCPUs (AMD EPYC).", "Together these used 3.0 vCPU-hours."]}}